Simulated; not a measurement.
{"formula": "K2Y2TeS6", "space_group": "C2/m", "property": "spin–orbit splittings at the band edges", "method": {"name": "r²SCAN with spin–orbit coupling", "program": "dft", "known_error": "In our tests on 11 semiconductors with no atom heavier than tellurium, r²SCAN's split-off energies were typically 5% under the measured ones (in Carrier and Wei, arXiv:cond-mat/0403409), while its gaps are usually too narrow, and its spin splittings have had only one test against measurement (Sakano et al., arXiv:1205.3005)."}, "notes": ["The bands, and so the gap, were made self-consistent with spin–orbit coupling, with no atom moved.", "The crystal has an inversion, which with time reversal keeps every level twofold, so no band's spins are split.", "Coordinates of k are in the reciprocal axes of the conventional cell.", "The remaining notes are on the crystal's structure and ground state.", "The gap in r²SCAN+rVV10 is typically 20 to 30% too narrow, by our tests.", "With spin–orbit coupling a gap in r²SCAN+rVV10 is usually too narrow, so it needn't be nearer the real one than the gap without."], "values": {"r²SCAN_gap_without_the_coupling_eV": 2.63, "r²SCAN_gap_with_the_coupling_eV": 2.45, "valence_top_at": "near k = (0, 0.46, 0)", "conduction_bottom_at": "near k = (0, 0.46, 0)", "valence_spin_splitting_meV": 0, "valence_spin_splitting_coefficient_α_eV_Å": 0, "conduction_spin_splitting_meV": 0, "conduction_spin_splitting_coefficient_α_eV_Å": 0}, "structure": {"cell": {"a": 6.867, "b": 11.824, "c": 7.754, "beta": 107.17}, "sites": [["K", "4g", 0, 0.168, 0], ["Y", "4h", 0, 0.3337, 0.5], ["Te", "2c", 0, 0, 0.5], ["S", "4i", 0.257, 0, 0.3002], ["S", "8j", 0.2293, 0.1629, 0.6995]], "relaxed_in": "r²SCAN+rVV10", "starting_structure": "a calculated one from the Alexandria database"}, "ground_state": {"method": "r²SCAN+rVV10", "program": "dft", "energy_above_hull_meV_per_atom": 29, "magnetic_order": "none"}, "notes_on_the_results": {"notes": ["Without the coupling, neither edge is a threefold level that lies clear of the other bands, so no split-off energy is given."]}, "run_times": {"this_property": ["r²SCAN single point, 2 runs (11 atoms): 17 s (32 k-points) and 20 s (160 k-points) on 4 vCPUs (Intel Xeon).", "r²SCAN single point with band energies (11 atoms, 32 k-points, bands at 78 k-points): 11 s on 16 vCPUs (Intel Xeon).", "r²SCAN single point with band energies, 3 runs (11 atoms, 32 k-points): from 9 s (bands at 5 k-points) to 28 s (bands at 34 k-points) on 4 vCPUs (Intel Xeon), summing to 64 s.", "r²SCAN+SOC single point with band energies (11 atoms, 32 k-points, with a search for the band edges over many further k-points): 14 s on 16 vCPUs (Intel Xeon).", "Together these used 13 vCPU-minutes."]}}